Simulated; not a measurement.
{"formula": "YS", "space_group": "Fm-3m", "property": "relaxed structure and ground state", "method": {"name": "vdW-DF-cx", "program": "VASP 6.6.1", "in_general": "The crystal is relaxed with density functional theory in VASP, a plane-wave PAW code, using vdW-DF-cx, a nonlocal van der Waals functional, with spin. DFT starts from a learned potential's guess (PET-MAD or PET-OMat) where that lies near the starting structure, and from the starting structure too where the guess goes far. A few collinear magnetic orders are tried wherever a moment survives, and the relaxation keeps the starting symmetry unless such an order lowers it. All this is at 0 K, for perfectly ordered crystals, without zero-point energy, spin–orbit coupling or a Hubbard U. VASP gives the energies, forces and stresses, and our own optimiser moves the atoms and the cell, with the stress corrected for the finite cutoff."}, "values": {"volume_Å3_per_atom": 20.52, "density_g_per_cm3": 4.89, "formation_energy_eV_per_atom": -2.182, "band_gap_eV": 0.0, "magnetic_order": "none"}, "structure": {"cell": {"a": 5.476}, "sites": [["Y", "4a", 0, 0, 0], ["S", "4b", 0.5, 0.5, 0.5]], "relaxed_in": "vdW-DF-cx", "starting_structure": "a measured one from the Crystallography Open Database", "before_relaxation": {"space_group": "Fm-3m", "cell": {"a": 5.487}, "sites": [["Y", "4a", 0, 0, 0], ["S", "4b", 0.5, 0.5, 0.5]]}}, "measured": ["Measured at an unlisted temperature: a = 5.487 Å (High Temperature Science 2, 398, 1970; COD 1539528). The relaxed volume is 0.6% smaller."], "notes_on_the_results": {"notes": ["Relaxed YS: space group Fm-3m, 2 atoms in the primitive cell, 20.52 Å³ per atom, 4.89 g/cm³", "Neighbours: Y has 6 S at 2.74 Å [YS₆ octahedron]. S has 6 Y at 2.74 Å. The shortest Y–Y distance is 3.87 Å.", "Formation energy: −2.182 eV per atom, from hcp Y (space group P6_3/mmc) and orthorhombic S₈ (space group Fddd).", "Magnetism: no moments. No lower state came from starting with parallel spins. The first, coarse run had moments, which died in the relaxation.", "Band gap (vdW-DF-cx): none, so it is a metal. The density of states at the Fermi level, averaged over about 0.1 eV, is 0.45 per eV per atom."]}, "run_times": {"this_calculation": ["VASP, vdW-DF-cx single point, 3 runs (2 atoms, light settings): from 16 s (1,024 k-points) to 23 s (1,024 k-points, spin-polarised) on 16 vCPUs, summing to 57 s.", "The learned potential PET-OMat, finite-difference Hessian to precondition DFT's relaxation, 3 runs (2 atoms): 6 to 10 s each on 4 vCPUs (AMD EPYC), summing to 23 s.", "VASP, vdW-DF-cx relaxation, 3 runs (2 atoms, 3 steps): from 45 s to 77 s (both of those: 10×10×10 k-mesh, spin-polarised) on 16 vCPUs (AMD EPYC), summing to 2.9 min.", "VASP, vdW-DF-cx single point with band energies (2 atoms, 10×10×10 k-mesh, bands at 108 k-points): 21 s on 16 vCPUs (AMD EPYC).", "Together these used 69 vCPU-minutes."]}}